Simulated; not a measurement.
{"material": "amorphous SiO₂/largely crystalline HfO₂ with an oxide layer of 75% Eu and 25% La", "family": "dipole layers between amorphous silica and largely crystalline hafnia", "design": {"dopant": "Eu", "codopant": "La", "share": 25}, "added_cations_1e14_per_cm2": {"Eu": 5.44, "La": 1.81}, "method": "Learned potentials made this structure. NEP89 quenched the two films, and PET-MAD relaxed them, and then, with every mass set to 25 u, melted the middle of the stack at 5000 K, held it at 3200 K for 4.5 ps, cooled it to 1400 K in 9 ps and then to 100 K, and relaxed it. r²SCAN in VASP at 420 eV (PAW, Γ point, dipole correction) then relaxed it for up to 12 steps, towards 0.12 eV/Å. Atoms tagged 0 stayed where the potentials put them, and those tagged 2 moved as one body. A threshold shift is the vacuum step of a blank, which is the same stack with a layer of HfO₂, less this stack's. The learned potential is poor for open 4f shells, so it melted Y in place of Eu, and only the DFT relaxation tells the two apart. There Eu is trivalent, with its 4f electrons held in the core, so their levels are left out of the gap. Our DFT code has no PAW file of Eu, Gd or Yb with 4f in the core, so VASP calculated these cells. The undoped ones are our DFT code's.", "check_against_measurements": "This method missed its check: for six elements, differences between mean shifts were 0.32 V off, where 0.25 was allowed and predicting no change gives 0.44. That supports a large change's direction, and not its size. The other quantities are unchecked. No measured shift was compared for Eu.", "limits": "There is no silicon channel, gate metal or fixed charge, and the layer was put at the interface by hand. The potentials have no explicit long-range electrostatics. PET-MAD's energies favour large dipoles more than r²SCAN's do, so it probably exaggerates differences between layers. The slab's free faces can set its gap. The melt's height is fixed by an assumed volume for each oxide, which the added thickness mostly repeats.", "note": "This is one small glass. Its step scatters from glass to glass by 0.6 to 1.2 V, depending on the layer, so only the mean of many is a prediction. A state's shares are of its weight inside VASP's PAW spheres, and another division would give other shares.", "zero_of_the_shifts": "The blank only adds HfO₂ to HfO₂, which should shift nothing, yet its vacuum step lies 0.26 ± 0.05 V from that of the stack with no layer, for an unknown cause. So the zero of these shifts is unsure by about that much, and those from the blank were mostly more negative than the measured ones.", "threshold_shift_of_all_cells_V": {"mean": -0.453, "standard_error": 0.068, "cells": 128, "mean_from_the_stack_with_no_layer": -0.188}, "r2SCAN": {"vacuum_step_hafnia_less_silica_eV": 0.048, "slab_gap_eV": 3.713, "highest_filled_state_shares": {"O": 0.94, "Si": 0.0, "Hf": 0.06, "La": 0.0, "Eu": 0.0}, "lowest_empty_state_shares": {"O": 0.24, "Si": 0.06, "Hf": 0.13, "La": 0.11, "Eu": 0.46}, "threshold_shift_V": -1.839, "largest_force_left_eV_per_angstrom": 0.234, "dopants": {"Eu": {"effective_coordination_number": 5.39, "oxygen_bond_angstrom": 2.316, "share_of_its_oxygens_on_Si": 0.65, "share_of_its_oxygens_on_Hf": 0.42}, "La": {"effective_coordination_number": 4.98, "oxygen_bond_angstrom": 2.414, "share_of_its_oxygens_on_Si": 0.42, "share_of_its_oxygens_on_Hf": 0.58}}, "Si_O_Si_bridges": 40, "oxygens_on_one_Si": 16, "O_O_bonds": 0}, "structure_from_the_learned_potentials": {"cell_angstrom": [10.5, 10.5, 29.0], "elements": "O O Si O Si O Si O O O O Si O Si O O Si O O O O O O Si O O O O Si O O O Si Si Si O O Si O O Si O Si O O Si Si O O Si O Si Si O Si Si O O O O O O O O O O O Si O O Si Si Hf O O Hf O Hf Hf O O O O O O Hf O Hf O O O O O Hf Hf O Hf Hf O O Hf Hf O O Hf Hf Hf O O Hf O Hf O O O O O O Hf Hf O O O Hf O Hf O O O O O O O O O O O O Hf O O O Hf Hf O O La O O Eu Eu O O Eu O Eu O Eu La O O O Eu O", "tags": "11100011000100101010111111001111011110100100110001010000101110011011010122222211221222221121222212211121121121211122221212121121112111112112112111111111111111111111", "positions_angstrom": [[7.117, 2.537, 10.31], [3.167, 5.208, 9.975], [0.747, 6.492, 10.904], [10.055, 2.446, 8.866], [4.059, 4.326, 5.916], [10.076, 6.903, 7.708], [4.264, 4.733, 11.091], [8.068, 1.781, 12.682], [9.13, 8.247, 5.83], [6.52, 6.773, 7.671], [8.006, 0.011, 5.762], [5.233, 9.586, 10.824], [5.602, 4.932, 5.85], [1.937, 6.441, 5.608], [1.184, 7.456, 9.66], [5.473, 0.71, 6.499], [6.146, 5.948, 12.83], [7.048, 4.171, 7.903], [9.735, 6.915, 11.487], [9.766, 10.467, 7.614], [9.595, 0.458, 10.142], [5.621, 8.32, 9.84], [4.314, 0.187, 9.999], [3.257, 1.201, 9.362], [3.726, 2.748, 9.625], [7.314, 6.844, 12.094], [3.003, 5.303, 5.07], [2.064, 6.485, 7.234], [0.196, 9.951, 15.86], [6.787, 4.531, 13.096], [1.54, 3.626, 8.647], [4.754, 6.079, 11.944], [3.913, 1.186, 6.343], [8.306, 6.551, 10.798], [6.972, 4.008, 9.587], [4.38, 9.1, 12.11], [1.787, 6.717, 12.076], [9.46, 9.825, 6.124], [5.57, 4.564, 10.122], [7.665, 1.368, 7.956], [1.809, 9.397, 5.866], [8.086, 7.62, 9.616], [6.841, 5.403, 6.848], [6.835, 9.361, 7.875], [8.091, 5.046, 10.217], [0.373, 3.535, 9.744], [6.793, 7.977, 8.73], [0.389, 10.054, 5.341], [3.007, 0.001, 5.633], [1.198, 4.508, 14.482], [3.948, 2.685, 5.624], [3.054, 4.055, 8.84], [1.074, 7.456, 8.069], [0.328, 6.162, 5.303], [9.141, 1.09, 8.631], [9.542, 6.713, 6.181], [0.814, 0.593, 12.398], [3.537, 4.511, 7.397], [6.602, 10.48, 11.11], [5.561, 1.814, 12.621], [0.29, 5.041, 10.293], [3.166, 1.264, 7.788], [1.465, 8.93, 7.429], [0.409, 2.654, 11.134], [0.791, 3.934, 16.016], [2.218, 7.992, 5.104], [0.166, 8.524, 15.091], [6.841, 1.524, 11.632], [8.254, 5.712, 6.068], [1.818, 0.802, 9.975], [6.946, 0.243, 7.005], [0.478, 0.979, 10.885], [9.897, 8.851, 23.492], [2.894, 2.353, 21.923], [8.143, 4.757, 23.919], [8.146, 0.943, 22.404], [9.892, 2.356, 21.921], [4.645, 0.943, 22.407], [5.044, 3.593, 17.893], [3.881, 1.919, 17.53], [2.894, 7.601, 21.907], [1.146, 9.995, 23.924], [0.799, 8.715, 19.683], [8.149, 10.0, 23.925], [9.896, 5.074, 22.104], [6.396, 8.852, 23.496], [6.394, 10.328, 22.115], [1.147, 6.189, 22.387], [7.97, 1.132, 20.252], [8.593, 2.728, 15.335], [4.642, 9.999, 23.93], [4.386, 6.494, 20.204], [9.901, 7.602, 21.904], [2.896, 3.607, 23.505], [6.395, 3.61, 23.5], [8.143, 2.314, 23.876], [2.896, 1.795, 19.599], [9.894, 3.608, 23.503], [9.897, 10.328, 22.108], [5.592, 6.642, 14.174], [5.214, 6.322, 16.183], [7.941, 8.754, 17.25], [4.647, 2.312, 23.88], [1.159, 0.998, 20.354], [6.361, 7.161, 19.703], [1.146, 0.942, 22.403], [7.516, 3.173, 19.795], [0.973, 5.844, 17.988], [1.145, 7.553, 23.863], [10.093, 7.054, 19.58], [1.146, 4.751, 23.92], [9.358, 4.009, 16.645], [5.766, 4.21, 16.051], [6.393, 2.166, 18.542], [6.396, 5.075, 22.099], [8.148, 7.559, 23.858], [6.391, 2.354, 21.92], [2.897, 5.072, 22.106], [2.71, 5.603, 19.053], [8.146, 6.192, 22.385], [1.912, 3.085, 14.008], [4.647, 4.756, 23.921], [8.208, 6.336, 20.224], [2.895, 8.85, 23.495], [3.854, 5.331, 17.285], [0.707, 10.468, 18.674], [1.141, 2.308, 23.877], [7.735, 8.348, 15.37], [0.35, 0.854, 15.098], [8.909, 3.636, 18.536], [6.397, 7.605, 21.906], [10.306, 4.579, 13.677], [2.957, 7.592, 18.318], [3.787, 7.774, 15.635], [1.287, 1.806, 18.06], [6.381, 10.201, 17.476], [4.649, 7.558, 23.858], [7.566, 8.845, 19.384], [6.392, 0.117, 19.48], [2.895, 10.326, 22.111], [9.481, 7.566, 17.79], [3.415, 3.741, 19.316], [4.646, 6.191, 22.386], [3.138, 8.551, 20.006], [1.584, 9.769, 16.766], [4.67, 1.044, 20.285], [4.195, 9.998, 16.73], [9.617, 10.147, 17.125], [3.758, 3.702, 12.168], [3.314, 1.686, 12.866], [1.638, 7.276, 16.51], [1.256, 6.146, 20.362], [3.638, 0.939, 14.886], [6.652, 2.883, 14.376], [6.27, 7.24, 17.6], [3.435, 7.434, 13.248], [5.077, 8.951, 19.789], [10.038, 2.242, 13.507], [9.045, 6.942, 14.229], [2.829, 10.258, 18.896], [8.589, 5.59, 15.921], [6.219, 4.652, 19.185], [2.092, 2.045, 16.089], [2.0, 5.896, 14.701]]}, "structure_after_r2SCAN": {"cell_angstrom": [10.5, 10.5, 29.0], "elements": "O O Si O Si O Si O O O O Si O Si O O Si O O O O O O Si O O O O Si O O O Si Si Si O O Si O O Si O Si O O Si Si O O Si O Si Si O Si Si O O O O O O O O O O O Si O O Si Si Hf O O Hf O Hf Hf O O O O O O Hf O Hf O O O O O Hf Hf O Hf Hf O O Hf Hf O O Hf Hf Hf O O Hf O Hf O O O O O O Hf Hf O O O Hf O Hf O O O O O O O O O O O O Hf O O O Hf Hf O O La O O Eu Eu O O Eu O Eu O Eu La O O O Eu O", "tags": "11100011000100101010111111001111011110100100110001010000101110011011010122222211221222221121222212211121121121211122221212121121112111112112112111111111111111111111", "positions_angstrom": [[7.19, 2.557, 10.278], [3.227, 5.237, 9.943], [0.792, 6.49, 10.889], [10.055, 2.446, 8.866], [4.059, 4.326, 5.916], [10.076, 6.903, 7.708], [4.325, 4.817, 11.082], [8.086, 1.764, 12.658], [9.13, 8.247, 5.83], [6.52, 6.773, 7.671], [8.006, 0.011, 5.762], [5.298, 9.625, 10.783], [5.602, 4.932, 5.85], [1.937, 6.441, 5.608], [1.207, 7.472, 9.65], [5.473, 0.71, 6.499], [6.197, 5.967, 12.826], [7.048, 4.171, 7.903], [9.784, 6.944, 11.434], [9.766, 10.467, 7.614], [9.628, 0.446, 10.123], [5.633, 8.313, 9.842], [4.396, 0.187, 9.903], [3.302, 1.202, 9.357], [3.778, 2.746, 9.625], [7.375, 6.84, 12.072], [3.003, 5.303, 5.07], [2.064, 6.485, 7.234], [0.251, 10.126, 15.772], [6.77, 4.517, 13.046], [1.583, 3.592, 8.66], [4.821, 6.166, 11.921], [3.913, 1.186, 6.343], [8.353, 6.565, 10.768], [7.016, 4.028, 9.58], [4.445, 9.231, 12.09], [1.851, 6.711, 12.034], [9.46, 9.825, 6.124], [5.626, 4.602, 10.121], [7.665, 1.368, 7.956], [1.809, 9.397, 5.866], [8.103, 7.639, 9.596], [6.841, 5.403, 6.848], [6.835, 9.361, 7.875], [8.152, 5.065, 10.175], [0.398, 3.526, 9.737], [6.793, 7.977, 8.73], [0.389, 10.054, 5.341], [3.007, 0.001, 5.633], [1.247, 4.675, 14.361], [3.948, 2.685, 5.624], [3.092, 4.049, 8.852], [1.074, 7.456, 8.069], [0.328, 6.162, 5.303], [9.141, 1.09, 8.631], [9.542, 6.713, 6.181], [0.82, 0.578, 12.4], [3.537, 4.511, 7.397], [6.686, 10.492, 11.019], [5.575, 1.816, 12.496], [0.341, 5.041, 10.263], [3.166, 1.264, 7.788], [1.465, 8.93, 7.429], [0.434, 2.644, 11.119], [0.813, 4.106, 15.891], [2.218, 7.992, 5.104], [0.204, 8.722, 14.96], [6.89, 1.529, 11.582], [8.254, 5.712, 6.068], [1.888, 0.813, 10.027], [6.946, 0.243, 7.005], [0.503, 0.956, 10.892], [9.991, 9.037, 23.371], [2.987, 2.539, 21.802], [8.236, 4.943, 23.798], [8.239, 1.129, 22.283], [9.985, 2.542, 21.799], [4.738, 1.129, 22.286], [5.117, 3.729, 17.851], [3.987, 2.04, 17.479], [2.987, 7.787, 21.786], [1.239, 10.181, 23.803], [0.89, 8.883, 19.587], [8.242, 10.186, 23.804], [9.989, 5.26, 21.983], [6.489, 9.038, 23.375], [6.487, 10.514, 21.994], [1.24, 6.375, 22.266], [8.045, 1.287, 20.148], [8.619, 2.959, 15.282], [4.735, 10.185, 23.808], [4.474, 6.653, 20.093], [9.994, 7.788, 21.783], [2.989, 3.793, 23.384], [6.488, 3.796, 23.379], [8.236, 2.5, 23.755], [2.982, 1.933, 19.502], [9.987, 3.794, 23.381], [9.99, 10.514, 21.987], [5.695, 6.698, 14.166], [5.252, 6.444, 16.157], [8.017, 8.921, 17.158], [4.74, 2.498, 23.759], [1.25, 1.146, 20.25], [6.437, 7.356, 19.612], [1.239, 1.128, 22.281], [7.585, 3.317, 19.713], [0.971, 5.928, 17.998], [1.239, 7.739, 23.742], [10.193, 7.202, 19.479], [1.239, 4.937, 23.799], [9.431, 4.206, 16.597], [5.819, 4.36, 16.019], [6.484, 2.308, 18.448], [6.489, 5.261, 21.978], [8.242, 7.745, 23.737], [6.484, 2.54, 21.799], [2.99, 5.258, 21.985], [2.797, 5.736, 18.999], [8.239, 6.378, 22.264], [1.948, 3.244, 13.892], [4.74, 4.942, 23.8], [8.295, 6.536, 20.101], [2.988, 9.036, 23.374], [3.898, 5.451, 17.23], [0.77, 10.63, 18.592], [1.234, 2.494, 23.756], [7.791, 8.556, 15.28], [0.438, 1.04, 15.041], [8.973, 3.817, 18.469], [6.491, 7.791, 21.785], [10.371, 4.794, 13.536], [2.996, 7.706, 18.226], [3.871, 7.903, 15.588], [1.348, 1.957, 17.983], [6.469, 10.351, 17.368], [4.742, 7.744, 23.737], [7.63, 9.02, 19.27], [6.464, 0.285, 19.375], [2.989, 10.512, 21.99], [9.646, 7.817, 17.698], [3.492, 3.878, 19.239], [4.739, 6.377, 22.264], [3.181, 8.695, 19.895], [1.62, 9.909, 16.692], [4.759, 1.205, 20.18], [4.257, 10.085, 16.685], [9.659, 10.337, 17.021], [3.824, 3.801, 12.166], [3.322, 1.723, 12.759], [1.582, 7.387, 16.472], [1.405, 6.417, 20.276], [3.784, 1.071, 14.809], [6.586, 2.863, 14.399], [6.358, 7.38, 17.509], [3.474, 7.55, 13.259], [5.125, 9.118, 19.624], [10.049, 2.411, 13.466], [9.082, 7.15, 14.126], [2.887, 10.404, 18.797], [8.771, 5.829, 15.882], [6.295, 4.778, 19.109], [2.209, 2.252, 16.023], [2.098, 6.023, 14.64]]}, "run_times": ["melt and quench of 2 cells with the learned potential PET-MAD, 64 runs (164 atoms): 1,841 to 7,386 s each on 4 vCPUs (AMD EPYC, Intel Xeon).", "r²SCAN relaxation in VASP, 128 runs (164 atoms): 1,684 to 7,032 s each on 16 vCPUs (AMD EPYC, Intel Xeon).", "HSE06 single point in VASP, 4 runs (164 atoms): 1,469 to 5,395 s each on 16 vCPUs (AMD EPYC, Intel Xeon)."]}